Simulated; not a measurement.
{"material": "amorphous SiO₂/largely crystalline HfO₂ with an oxide layer of 50% Ge and 50% Sr, at 3.6×10¹⁴ cations/cm²", "family": "thinner and thicker dipole layers between amorphous silica and largely crystalline hafnia", "design": {"dopant": "Sr", "codopant": "Ge", "share": 50, "cations": 4}, "added_cations_1e14_per_cm2": {"Ge": 1.81, "Sr": 1.81}, "method": "Learned potentials made this structure. NEP89 quenched the two films, and PET-MAD relaxed them, and then, with every mass set to 25 u, melted the middle of the stack at 5000 K, held it at 3200 K for 4.5 ps, cooled it to 1400 K in 9 ps and then to 100 K, and relaxed it. r²SCAN at 500 eV (PAW, Γ point, dipole correction) then relaxed it for up to 12 steps, towards 0.12 eV/Å. Atoms tagged 0 stayed where the potentials put them, and those tagged 2 moved as one body. The undoped stacks' and crystalline oxides' values were calculated beforehand in the DFT code, with the same PAW files. A threshold shift is the vacuum step of a blank, which is the same stack with a layer of HfO₂, less this stack's. The blank's layer has as many cations as this one. What HSE06 adds to the blank is taken from a blank with eight. No cell was tested for whether bonds still join the silica to the hafnia.", "check_against_measurements": "At this dose the method failed its check. With La, Al and Y, mean shifts from the blank were 0.165 V off, where predicting no shift gives 0.166, though the three came out in the measured order. From the stack with no layer, which wasn't the check's zero, they were 0.05 V off. The measured values were interpolated or scaled from other doses, and the other elements and quantities are unchecked at this one. No measured shift was compared for Ge. Measured with Sr alone, in other stacks: the most negative of five caps of unknown dose (Kirsch et al., Applied Physics Letters, 2008), whose shifts were 0.25 to 0.6 V in size (Sivasubramani et al., VLSI Symposium 2007).", "limits": "There is no silicon channel, gate metal or fixed charge, and the layer was put at the interface by hand. The potentials have no explicit long-range electrostatics. PET-MAD's energies favour large dipoles more than r²SCAN's do, so it probably exaggerates differences between layers. The slab's free faces can set its gap. The melt's height is fixed by an assumed volume for each oxide, which the added thickness mostly repeats.", "note": "This is one small glass. Its step scatters from glass to glass by 0.6 to 1.2 V, depending on the layer, so only the mean of many is a prediction. A state's shares are as the DFT code divides it among the atoms, and another division would give other shares.", "zero_of_the_shifts": "The blank only adds HfO₂ to HfO₂, which should shift nothing, yet its vacuum step lies 0.21 ± 0.05 V from that of the stack with no layer, for an unknown cause. So the zero of these shifts is unsure by about that much, and those from the blank were mostly more negative than the measured ones.", "threshold_shift_of_all_cells_V": {"mean": -0.44, "standard_error": 0.072, "cells": 128, "mean_from_the_stack_with_no_layer": -0.226}, "r2SCAN": {"vacuum_step_hafnia_less_silica_eV": 0.979, "slab_gap_eV": 3.263, "highest_filled_state_shares": {"O": 0.95, "Si": 0.0, "Hf": 0.05, "Ge": 0.0, "Sr": 0.0}, "lowest_empty_state_shares": {"O": 0.68, "Si": 0.32, "Hf": 0.0, "Ge": 0.0, "Sr": 0.0}, "threshold_shift_V": -1.304, "largest_force_left_eV_per_angstrom": 0.087, "dopants": {"Ge": {"effective_coordination_number": 3.92, "oxygen_bond_angstrom": 1.753, "share_of_its_oxygens_on_Si": 0.38, "share_of_its_oxygens_on_Hf": 0.5}, "Sr": {"effective_coordination_number": 5.45, "oxygen_bond_angstrom": 2.505, "share_of_its_oxygens_on_Si": 0.5, "share_of_its_oxygens_on_Hf": 0.67}}, "Si_O_Si_bridges": 43, "oxygens_on_one_Si": 9, "O_O_bonds": 0}, "structure_from_the_learned_potentials": {"cell_angstrom": [10.5, 10.5, 28.0], "elements": "O Si O O O O Si O O O Si O O O Si O O Si O Si O Si O O O Si O Si Si O Si Si O O O O Si O O O O O Si O O O O O Si Si Si Si O O O O O O O O Si O O Si Si Si O O Si O Si O Hf O O O Hf Hf Hf O O O Hf Hf O O O Hf Hf O O Hf O O O O Hf O O Hf Hf Hf O O O O O O Hf O Hf O O O O O Hf O Hf Hf O Hf O Hf O O O O O O Hf O Hf O O O O O Hf Hf O O O O O Ge O O O Sr O Ge O Sr", "tags": "1010111101100101101110101000101111011100001000010010101001000001011011002222222111221221121211111221122211222111212121212121212122112212121112111111111111", "positions_angstrom": [[8.202, 3.926, 13.641], [9.276, 6.598, 8.848], [2.216, 0.217, 11.072], [2.996, 5.014, 5.131], [9.11, 5.983, 10.35], [6.372, 9.667, 10.132], [0.81, 6.502, 13.439], [9.716, 0.11, 11.97], [1.563, 6.036, 6.862], [8.309, 8.199, 10.964], [0.711, 0.846, 11.818], [9.256, 2.443, 7.416], [2.486, 1.594, 8.856], [8.133, 1.165, 13.904], [8.118, 1.306, 7.305], [7.354, 1.307, 11.308], [3.665, 5.711, 11.703], [5.619, 5.34, 8.402], [3.132, 3.855, 13.533], [3.368, 0.477, 9.992], [8.187, 6.429, 12.873], [3.418, 9.474, 7.385], [1.179, 5.215, 12.511], [8.483, 7.932, 8.33], [4.126, 2.842, 15.646], [4.455, 5.193, 5.834], [5.246, 6.572, 5.472], [1.819, 4.564, 6.199], [7.305, 5.258, 13.629], [4.248, 5.209, 7.492], [3.476, 4.248, 15.133], [1.418, 2.778, 9.832], [2.147, 7.312, 13.831], [2.393, 3.568, 10.838], [0.328, 7.123, 8.795], [5.743, 7.515, 11.561], [8.183, 0.478, 12.467], [0.363, 1.839, 10.546], [0.644, 3.569, 8.703], [4.739, 2.2, 7.548], [10.146, 8.079, 6.421], [4.772, 8.794, 6.81], [6.832, 8.703, 11.35], [6.522, 4.073, 7.883], [7.016, 1.912, 6.271], [3.622, 9.763, 8.988], [6.17, 6.789, 7.93], [4.832, 1.181, 10.239], [5.922, 2.996, 6.792], [5.887, 7.631, 6.557], [6.47, 0.792, 10.046], [8.675, 8.676, 6.904], [1.205, 1.443, 13.146], [8.685, 10.321, 6.953], [10.422, 7.419, 12.388], [0.257, 4.085, 6.096], [2.465, 3.141, 6.72], [10.497, 6.222, 14.812], [2.119, 8.528, 7.238], [7.323, 1.287, 8.719], [10.026, 3.853, 7.549], [3.101, 0.407, 6.652], [5.366, 3.873, 5.532], [5.251, 5.941, 11.496], [0.922, 7.451, 7.301], [9.071, 6.96, 11.642], [6.038, 5.083, 12.608], [9.201, 5.213, 7.949], [2.616, 4.561, 12.18], [5.536, 5.349, 9.995], [3.167, 1.871, 7.4], [7.318, 8.254, 6.067], [9.736, 2.423, 21.339], [8.381, 9.427, 22.8], [3.13, 5.923, 22.81], [8.38, 5.922, 22.801], [9.749, 5.922, 21.332], [7.079, 4.17, 22.438], [9.748, 9.424, 21.331], [9.375, 5.974, 19.326], [1.47, 0.686, 17.124], [6.713, 0.544, 17.136], [1.834, 7.672, 22.439], [7.086, 7.673, 22.431], [2.081, 4.554, 15.987], [8.322, 0.687, 20.849], [5.931, 2.425, 22.867], [0.12, 2.262, 17.385], [8.228, 7.616, 18.64], [3.072, 4.165, 20.858], [4.195, 6.0, 19.334], [1.826, 0.675, 22.446], [9.897, 4.309, 17.387], [4.25, 9.427, 19.192], [7.05, 5.955, 15.055], [6.967, 9.36, 19.036], [5.556, 9.418, 17.591], [0.678, 2.423, 22.869], [5.601, 4.17, 21.054], [5.567, 2.354, 17.176], [3.258, 4.233, 18.744], [4.496, 5.923, 21.337], [0.353, 4.17, 21.056], [5.941, 5.928, 22.859], [0.545, 9.267, 15.329], [9.543, 2.356, 19.149], [3.085, 7.675, 20.855], [5.6, 0.677, 21.055], [4.484, 2.424, 21.346], [1.852, 2.714, 18.458], [2.883, 0.747, 18.677], [7.149, 5.749, 18.159], [5.942, 9.422, 22.861], [4.25, 0.646, 17.232], [5.611, 7.675, 21.043], [9.459, 0.517, 17.286], [7.079, 0.676, 22.438], [7.06, 2.583, 18.672], [4.496, 9.425, 21.339], [0.304, 9.413, 17.454], [3.122, 2.426, 22.827], [2.992, 7.575, 18.678], [8.323, 4.164, 20.85], [8.35, 4.243, 18.754], [0.689, 5.926, 22.863], [1.787, 9.332, 18.811], [3.13, 9.426, 22.811], [4.275, 2.373, 19.173], [0.352, 0.677, 21.056], [3.071, 0.687, 20.86], [5.726, 6.104, 16.656], [4.481, 7.612, 17.291], [1.828, 4.17, 22.446], [8.373, 2.425, 22.818], [1.83, 5.781, 18.471], [0.363, 7.674, 21.046], [3.523, 9.41, 15.132], [8.336, 7.675, 20.845], [8.033, 0.659, 18.71], [0.643, 5.801, 16.784], [9.499, 9.337, 19.155], [0.688, 9.42, 22.862], [4.917, 4.348, 17.541], [1.846, 7.627, 16.784], [7.236, 9.603, 12.677], [8.386, 2.647, 14.85], [9.987, 2.514, 15.489], [9.718, 7.559, 17.2], [4.414, 5.539, 15.213], [2.628, 1.078, 14.931], [6.955, 7.996, 16.869], [2.139, 8.448, 15.185], [7.09, 2.99, 15.958], [8.639, 8.04, 14.989]]}, "structure_after_r2SCAN": {"cell_angstrom": [10.5, 10.5, 28.0], "elements": "O Si O O O O Si O O O Si O O O Si O O Si O Si O Si O O O Si O Si Si O Si Si O O O O Si O O O O O Si O O O O O Si Si Si Si O O O O O O O O Si O O Si Si Si O O Si O Si O Hf O O O Hf Hf Hf O O O Hf Hf O O O Hf Hf O O Hf O O O O Hf O O Hf Hf Hf O O O O O O Hf O Hf O O O O O Hf O Hf Hf O Hf O Hf O O O O O O Hf O Hf O O O O O Hf Hf O O O O O Ge O O O Sr O Ge O Sr", "tags": "1010111101100101101110101000101111011100001000010010101001000001011011002222222111221221121211111221122211222111212121212121212122112212121112111111111111", "positions_angstrom": [[8.273, 3.927, 13.463], [9.276, 6.598, 8.848], [2.217, 0.194, 11.057], [2.996, 5.014, 5.131], [9.098, 5.969, 10.328], [6.374, 9.665, 10.109], [0.852, 6.468, 13.332], [9.746, 0.076, 11.94], [1.563, 6.036, 6.862], [8.327, 8.207, 10.908], [0.716, 0.848, 11.791], [9.256, 2.443, 7.416], [2.486, 1.594, 8.856], [8.186, 1.167, 13.855], [8.118, 1.306, 7.305], [7.373, 1.295, 11.29], [3.672, 5.708, 11.618], [5.619, 5.34, 8.402], [3.164, 3.874, 13.459], [3.373, 0.473, 9.999], [8.178, 6.457, 12.806], [3.418, 9.474, 7.385], [1.175, 5.186, 12.375], [8.483, 7.932, 8.33], [4.26, 2.888, 15.503], [4.455, 5.193, 5.834], [5.246, 6.572, 5.472], [1.819, 4.564, 6.199], [7.354, 5.241, 13.558], [4.248, 5.209, 7.492], [3.567, 4.294, 15.046], [1.415, 2.761, 9.824], [2.215, 7.244, 13.663], [2.434, 3.527, 10.789], [0.328, 7.123, 8.795], [5.756, 7.508, 11.514], [8.216, 0.461, 12.438], [0.354, 1.801, 10.487], [0.644, 3.569, 8.703], [4.739, 2.2, 7.548], [10.146, 8.079, 6.421], [4.772, 8.794, 6.81], [6.848, 8.692, 11.32], [6.522, 4.073, 7.883], [7.016, 1.912, 6.271], [3.622, 9.763, 8.988], [6.17, 6.789, 7.93], [4.836, 1.182, 10.233], [5.922, 2.996, 6.792], [5.887, 7.631, 6.557], [6.477, 0.786, 10.046], [8.675, 8.676, 6.904], [1.231, 1.544, 13.056], [8.685, 10.321, 6.953], [10.449, 7.414, 12.31], [0.257, 4.085, 6.096], [2.465, 3.141, 6.72], [10.565, 6.192, 14.705], [2.119, 8.528, 7.238], [7.323, 1.287, 8.719], [10.026, 3.853, 7.549], [3.101, 0.407, 6.652], [5.366, 3.873, 5.532], [5.26, 5.938, 11.481], [0.922, 7.451, 7.301], [9.084, 6.97, 11.6], [6.051, 5.077, 12.579], [9.201, 5.213, 7.949], [2.633, 4.555, 12.112], [5.565, 5.334, 9.984], [3.167, 1.871, 7.4], [7.318, 8.254, 6.067], [9.91, 2.472, 21.102], [8.555, 9.476, 22.563], [3.304, 5.972, 22.573], [8.554, 5.971, 22.564], [9.922, 5.97, 21.096], [7.253, 4.219, 22.202], [9.922, 9.473, 21.094], [9.579, 6.017, 19.061], [1.632, 0.733, 16.884], [6.876, 0.599, 16.939], [2.007, 7.721, 22.202], [7.259, 7.722, 22.194], [2.205, 4.572, 15.949], [8.496, 0.736, 20.612], [6.105, 2.474, 22.63], [0.283, 2.323, 17.164], [8.38, 7.661, 18.451], [3.246, 4.214, 20.621], [4.371, 6.064, 19.064], [2.0, 0.724, 22.21], [9.998, 4.322, 17.165], [4.407, 9.484, 18.976], [7.156, 5.92, 14.99], [7.134, 9.418, 18.852], [5.739, 9.474, 17.41], [0.852, 2.472, 22.632], [5.775, 4.219, 20.818], [5.698, 2.377, 17.012], [3.38, 4.287, 18.519], [4.67, 5.972, 21.1], [0.526, 4.219, 20.819], [6.114, 5.977, 22.622], [0.643, 9.265, 15.096], [9.706, 2.399, 18.92], [3.258, 7.724, 20.618], [5.774, 0.726, 20.818], [4.658, 2.473, 21.109], [2.0, 2.745, 18.269], [3.043, 0.783, 18.451], [7.283, 5.82, 18.015], [6.115, 9.47, 22.624], [4.393, 0.647, 16.987], [5.785, 7.723, 20.806], [9.619, 0.584, 17.052], [7.253, 0.725, 22.201], [7.216, 2.62, 18.487], [4.669, 9.474, 21.102], [0.459, 9.485, 17.23], [3.296, 2.475, 22.59], [3.146, 7.643, 18.467], [8.497, 4.213, 20.614], [8.474, 4.282, 18.541], [0.863, 5.975, 22.626], [1.94, 9.395, 18.584], [3.304, 9.475, 22.574], [4.434, 2.409, 18.921], [0.526, 0.726, 20.819], [3.245, 0.736, 20.623], [5.813, 6.151, 16.547], [4.609, 7.724, 17.049], [2.001, 4.219, 22.209], [8.546, 2.474, 22.581], [1.961, 5.859, 18.328], [0.537, 7.722, 20.809], [3.599, 9.427, 14.742], [8.51, 7.724, 20.608], [8.21, 0.715, 18.502], [0.704, 5.88, 16.722], [9.667, 9.395, 18.913], [0.862, 9.469, 22.625], [5.083, 4.377, 17.366], [1.99, 7.675, 16.574], [7.263, 9.591, 12.641], [8.514, 2.691, 14.715], [10.138, 2.577, 15.263], [9.87, 7.608, 17.001], [4.496, 5.595, 15.084], [2.806, 1.122, 14.727], [7.116, 8.044, 16.693], [2.241, 8.456, 14.953], [7.231, 3.066, 15.811], [8.75, 8.053, 14.85]]}, "run_times": ["melt and quench of 2 cells with the learned potential PET-MAD, 64 runs (154 atoms): 1,842 to 5,367 s each on 4 vCPUs (AMD EPYC, Intel Xeon).", "r²SCAN relaxation, 128 runs (154 atoms): 109 to 813 s each on 16 vCPUs (AMD EPYC, Intel Xeon).", "HSE06 single point, 4 runs (154 atoms): 447 to 645 s each on 16 vCPUs (AMD EPYC)."]}